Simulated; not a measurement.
{"formula": "AgVO3", "space_group": "Cm", "property": "band gap under pressure", "method": {"name": "r²SCAN, from cells of slightly less and more volume with the shape and atoms relaxed, at 0 K", "program": "dft", "known_error": "In our tests of r²SCAN on nine mostly stiff crystals without moments, the gap's dE/d ln V was on average 1.0 eV from the measured one and its dE/dP 7 meV per GPa, though a soft crystal's error per GPa can be many times that."}, "notes": ["The remaining notes are on the crystal's structure and ground state.", "r²SCAN puts Cu's and Ag's filled d levels too high, so such a compound's gap is typically 0.8 to 1.5 eV too narrow, and can close."], "structure": {"cell": {"a": 18.106, "b": 3.553, "c": 8.012, "beta": 104.64}, "sites": [["Ag", "2a", 0, 0, 0], ["Ag", "2a", 0.0988, 0, 0.7311], ["Ag", "2a", 0.2973, 0, 0.9079], ["Ag", "2a", 0.5508, 0, 0.3697], ["V", "2a", 0.2294, 0, 0.4303], ["V", "2a", 0.4205, 0, 0.6383], ["V", "2a", 0.6772, 0, 0.0944], ["V", "2a", 0.8719, 0, 0.3021], ["O", "2a", 0.1428, 0, 0.4645], ["O", "2a", 0.2005, 0, 0.1529], ["O", "2a", 0.2894, 0, 0.6247], ["O", "2a", 0.3601, 0, 0.3651], ["O", "2a", 0.4279, 0, 0.8517], ["O", "2a", 0.5129, 0, 0.6302], ["O", "2a", 0.5852, 0, 0.104], ["O", "2a", 0.6712, 0, 0.8814], ["O", "2a", 0.7389, 0, 0.3607], ["O", "2a", 0.8126, 0, 0.1024], ["O", "2a", 0.8989, 0, 0.575], ["O", "2a", 0.9587, 0, 0.27]], "relaxed_in": "r²SCAN", "starting_structure": "a calculated one from the Materials Project"}, "values": {"gap_slope_with_pressure_meV_per_GPa": -33.7, "gap_slope_with_log_volume_eV": 2.61, "least_direct_gap_slope_with_log_volume_eV": 2.56, "hydrostatic_bulk_modulus_GPa": 77.5}, "ground_state": {"method": "r²SCAN", "program": "dft", "energy_above_hull_meV_per_atom": 0, "band_gap_eV": 1.74, "magnetic_order": "none"}, "notes_on_the_results": {"notes": ["With 2% less and more volume (steps of 0.02 in ln V), and the shape and atoms relaxed, the pressure changes by +1.71 and −1.39 GPa, which is a bulk modulus of 77.5 GPa. Each 1% of volume changes a by 0.69%, b by −0.02% and c by 0.38%, and the angles too.", "The r²SCAN gap changes by −55 meV when squeezed and by +49 meV when stretched, so dE/d ln V is 2.61 eV and dE/dP is −33.7 meV per GPa.", "The least direct gap changes by −53 meV when squeezed and by +49 meV when stretched, so its dE/d ln V is 2.56 eV and its dE/dP is −33.0 meV per GPa."]}, "run_times": {"this_property": ["r²SCAN relaxation in a fixed cell, 9 runs (20 atoms, 192 k-points): from 26 s (2 steps) to 69 s (6 steps) on 16 vCPUs (AMD EPYC), summing to 7.2 min.", "r²SCAN single point with band energies, 3 runs (20 atoms, 60 k-points): from 11 s (bands at 52 k-points) to 13 s (bands at 47 k-points) on 16 vCPUs (AMD EPYC), summing to 36 s.", "Together these used 2.1 vCPU-hours."]}}